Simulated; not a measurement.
{"material": "amorphous Ga₂O₃", "defect": "P in place of Ga", "method": "These results are calculated by density functional theory, in the hybrid HSE06 unless a key names another functional. The film is modelled by 6 periodic cells, with no surface, which were chosen from 8 for a low energy and a wide gap. First the learned potential PET-MAD-S 1.6 quenched them from the melt at about 50 K/ps, with springs to keep hot anions from pairing. r²SCAN then aged each by keeping whichever of over 100 local disturbances lowered it, and r²SCAN+rVV10 relaxed it to zero stress. Plain r²SCAN then relaxed its atoms once more. Each site is a random Ga atom of a cell. The film only relaxes about the defect, and isn't melted or annealed with it, so an impurity that was there during growth may be bonded otherwise. Our plane-wave PAW DFT code relaxed each charge at fixed volume and spin, first in r²SCAN (500 eV) from distorted starts and from the neighbouring charges' structures, and then in HSE06 (450 eV) from the best of those, at the k-point (¼, ¼, ¼), with Γ too for the band edges. Spin–orbit coupling and zero-point motion are left out. Charged cells have Kumagai and Oba's correction, and vertical levels that of Gake et al., both in our own code, with the film's dielectric constants from perturbation theory in r²SCAN, at Γ in one to three of its cells.", "known_error": "In our tests, mostly on vacancies, H and main-group guests in oxides and nitrides, a site's thermodynamic level in HSE06 moved by 0.05 eV in VASP at the same structures (root mean square), by 0.2 in a cell four times as large, and by 0.2 with 60% more starts, which moved a mean of six sites by 0.1. Most hardly moved, and a few by 1 eV or more. Those starts moved HSE06's vertical levels by 0.4 eV, and formation energies in both HSE06 and r²SCAN by 0.2, apart from two sites in Si₃N₄. Where we compared them, HSE06's gaps of such cells lay from about 1.5 eV under measured ones (SiO₂ and AlN) to about 1 over (Nb₂O₅), so whether a level near an edge is in a real film's gap isn't settled.", "check_against_measurements": "In HSE06, eleven vertical levels in amorphous oxides were 0.9 eV from measured absorption, photoemission and detrapping energies (root mean square), which misses our bar of 0.6, though an absorption also has the attraction that these leave out. The error in a change was 1.2 eV, against 2.1 for predicting none. HSE06's thermodynamic levels in two silicate glasses failed against redox potentials in melts: under 80% of pairs were in order, and changes were worse than predicting none. A melt compensates each charge and these cells don't, and the errors follow the defect's charge, by about 1 eV for each unit.", "definitions": "A level is the Fermi level at which two relaxed charges are equal in energy, whatever barrier lies between them. A vertical level keeps the atoms of its first charge, and has no attraction between electron and hole. Each method's edges are its own highest filled and lowest empty levels of the same cell with nothing added. They can be tail states, and they and the film's own traps can lie on the miscoordinated atoms that a fast quench leaves. U is the level at which a charge gains an electron less that at which it loses one. It is given only at sites where every carrier is on or beside the defect, and the spin on the P changes in both steps with no bond between anions made or broken, so its mean needn't be the difference of the mean levels. A carrier counts as spread if under about half of it lies in a sphere of 15 atoms' volume. So small a cell can't hold a shallow, hydrogen-like state. A state with no unpaired electron is spin-restricted. Each method has its own state of each charge, which is the lowest that it found, except that one with a spread carrier has to be 0.7 eV lower to count, and one with a carrier trapped elsewhere 0.5 eV. Charges that weren't tried can be lower, as the film itself can trap further carriers. A bond is any contact within 0.45 Å of the covalent radii's sum that no third atom bridges at over 80°. Formation energies have the Fermi level at the method's own valence edge, and exchange atoms with black P and α-Ga. They leave out what the glass itself gained, where undoing the defect shows a gain. If the P held all the change, its formal valence would be the charge plus 3. An atom's spin or share is that in its Voronoi cell.", "charges_tried": ["+2", "+1", "0", "−1"], "site": "6 of 6", "place_angstrom": [1.93, 0.48, 8.75], "bonds_of_the_Ga_that_was_there_in_r2scan": "O at 1.88, O at 1.91, O at 1.93, O at 1.95, O at 2.00 Å", "the_host_cells_atoms_by_number_of_bonds_in_r2scan": {"Ga": {"4": 22, "5": 18, "6": 2}, "O": {"2": 3, "3": 56, "4": 4}}, "structure_before_relaxing_made_from_the_r2scan_host": {"lattice_angstrom": [[10.767, -0.296, 0.068], [-0.297, 10.896, -0.041], [0.068, -0.041, 10.843]], "positions_angstrom": {"Ga1": [1.14, 9.29, 4.59], "Ga2": [8.13, 7.17, 9.25], "Ga3": [4.79, 4.86, 0.23], "Ga4": [2.76, 0.01, 2.78], "Ga5": [10.46, 2.01, 8.88], "Ga6": [9.62, 10.47, 2.36], "Ga7": [2.63, 6.65, 9.75], "Ga8": [4.43, 1.13, 6.6], "Ga9": [5.37, 4.27, 3.19], "Ga10": [-0.05, 8.77, 7.74], "Ga11": [5.37, 4.88, 6.39], "Ga12": [1.69, 6.55, 6.71], "Ga13": [8.33, 4.07, 7.97], "Ga14": [5.57, 1.28, 2.25], "Ga15": [6.08, 7.31, 3.98], "Ga16": [6.95, 11.04, 4.67], "Ga17": [4.02, 10.32, 0.0], "Ga18": [9.45, 6.31, 5.85], "Ga19": [8.25, 4.19, 0.0], "Ga20": [6.28, 8.05, 6.69], "Ga21": [5.65, 3.15, 8.64], "Ga22": [2.65, 7.14, 3.75], "Ga23": [8.39, 2.48, 2.87], "Ga24": [3.41, 2.12, 11.18], "Ga25": [9.33, 2.96, 5.45], "Ga26": [10.01, 5.32, 2.82], "Ga27": [4.48, 9.49, 4.92], "Ga28": [5.53, 7.92, 10.11], "Ga29": [7.33, 6.42, 1.52], "Ga30": [8.85, 9.33, 5.57], "Ga31": [0.51, 1.8, 3.92], "Ga32": [7.67, 0.89, 7.79], "Ga33": [1.18, 8.7, 1.13], "Ga34": [2.63, 3.78, 7.97], "Ga35": [0.85, 4.3, 10.81], "Ga36": [6.8, 9.46, 1.71], "Ga37": [7.45, 1.35, 10.71], "Ga38": [3.2, 9.1, 7.88], "Ga39": [9.34, 10.01, 10.29], "Ga40": [2.76, 3.79, 5.13], "Ga41": [2.18, 4.18, 2.38], "O42": [0.66, 10.89, 3.37], "O43": [6.39, 8.95, 4.95], "O44": [4.17, 9.08, 9.45], "O45": [4.62, 4.16, 4.86], "O46": [1.85, 3.05, 0.83], "O47": [8.11, 0.2, 9.44], "O48": [8.92, 5.49, 1.32], "O49": [6.5, -0.11, 2.95], "O50": [2.04, 2.83, 3.69], "O51": [9.03, 2.27, 7.66], "O52": [2.38, 5.37, 3.85], "O53": [0.07, 2.28, 5.57], "O54": [6.5, 7.65, 8.47], "O55": [3.31, 2.58, 6.48], "O56": [-0.04, 7.01, 7.15], "O57": [5.67, 0.92, 0.41], "O58": [4.03, 4.42, 1.88], "O59": [1.33, 8.23, 2.96], "O60": [5.92, 6.48, 5.75], "O61": [3.74, 1.43, 2.11], "O62": [6.7, 3.9, 7.17], "O63": [8.67, 10.06, 3.92], "O64": [8.17, 10.5, 0.97], "O65": [7.73, 10.59, 6.42], "O66": [5.39, 0.42, 5.21], "O67": [0.04, 0.58, 9.38], "O68": [8.01, 1.86, 4.66], "O69": [8.22, 2.55, 1.02], "O70": [10.43, 9.47, 0.98], "O71": [10.1, 3.4, 10.07], "O72": [6.35, 2.79, 2.83], "O73": [1.39, 9.46, 8.58], "O74": [2.65, 9.86, 1.26], "O75": [4.5, 3.23, 10.19], "O76": [6.45, 5.7, 3.11], "O77": [9.35, 8.56, 9.07], "O78": [8.32, 7.74, 6.36], "O79": [4.35, 6.46, 10.46], "O80": [1.32, 7.36, -0.02], "O81": [1.92, 4.76, 6.51], "O82": [9.19, 4.58, 6.39], "O83": [7.26, 7.95, 2.61], "O84": [0.71, 5.12, 1.68], "O85": [3.22, 0.03, 7.41], "O86": [4.56, 8.86, 6.66], "O87": [2.82, 10.2, 4.4], "O88": [4.4, 4.49, 7.96], "O89": [2.01, 4.9, 9.48], "O90": [1.53, 2.37, 8.52], "O91": [10.02, 1.42, 2.63], "O92": [5.3, 9.14, 0.75], "O93": [4.32, 7.93, 3.7], "O94": [5.84, 1.42, 7.87], "O95": [7.25, 7.6, 0.01], "O96": [9.37, 3.82, 3.69], "O97": [3.19, 0.66, 10.14], "O98": [7.31, 2.98, 9.57], "O99": [10.65, 9.31, 6.05], "O100": [2.78, 7.21, 8.01], "O101": [6.56, 5.01, 0.49], "O102": [8.53, 5.39, 9.23], "O103": [2.04, 7.79, 5.41], "O104": [9.96, 6.56, 4.15], "P105": [1.93, 0.48, 8.75]}}, "gap_in_hse06_ev": 3.7, "gap_in_r2scan_ev": 2.48, "levels": [{"charges": "+2/+1", "above_valence_edge_in_hse06_ev": 3.75, "below_conduction_edge_in_hse06_ev": -0.06, "above_valence_edge_in_r2scan_ev": 2.72, "notes_on_hse06": ["Here it lies above the conduction edge, so charge +1 is at best metastable."]}, {"charges": "+1/0", "above_valence_edge_in_hse06_ev": 2.33, "below_conduction_edge_in_hse06_ev": 1.36, "above_valence_edge_in_r2scan_ev": 1.6}, {"charges": "0/−1", "above_valence_edge_in_hse06_ev": 5.01, "below_conduction_edge_in_hse06_ev": -1.32, "above_valence_edge_in_r2scan_ev": 4.01, "notes_on_hse06": ["Here it lies above the conduction edge, so charge −1 is at best metastable."]}, {"charges": "+2/0", "above_valence_edge_in_hse06_ev": 3.04, "below_conduction_edge_in_hse06_ev": 0.65, "above_valence_edge_in_r2scan_ev": 2.16}], "vertical_levels": [{"from_charge": "+1", "to_charge": "+2", "above_valence_edge_in_hse06_ev": 1.35, "below_conduction_edge_in_hse06_ev": 2.35}, {"from_charge": "0", "to_charge": "+1", "above_valence_edge_in_hse06_ev": 0.45, "below_conduction_edge_in_hse06_ev": 3.25}, {"from_charge": "−1", "to_charge": "0", "above_valence_edge_in_hse06_ev": 2.39, "below_conduction_edge_in_hse06_ev": 1.31}], "u_by_charge_in_hse06_ev": {"+1": -1.42, "0": 2.68}, "states_in_hse06": [{"charge": "+2", "unpaired_electrons": 0, "lowest_of_the_charges_tried_at_fermi_levels": "below 3.04 eV", "formation_energy_in_r2scan_ev": -2.02, "correction_included_in_hse06_ev": 0.63, "bonds_of_the_added_P": "O at 1.57, O at 1.64, O at 1.69, O at 1.70, O at 1.73 Å", "other_minima": [{"uncorrected_energy_over_this_in_hse06_ev": 0.07, "unpaired_electrons": 0}], "unpaired_electrons_tried_in_either_method": [0], "starts": {"HSE06": 2, "r²SCAN": 7}, "largest_force_ev_per_angstrom": 0.023, "relaxed_positions_of_atoms_that_moved_over_0.15_angstrom": {"Ga17": [4.13, 10.19, 0.17], "O47": [8.39, 0.3, 9.42], "O67": [0.27, 0.5, 9.23], "O71": [10.14, 3.27, 9.99], "O73": [1.41, 9.71, 8.54], "O85": [3.15, 0.26, 7.69], "O90": [1.63, 2.11, 8.44], "O92": [5.34, 8.98, 0.85], "O97": [2.77, 0.59, 10.11], "O100": [2.66, 7.31, 8.08]}}, {"charge": "+1", "unpaired_electrons": 1, "carriers": "on or beside the defect", "formation_energy_in_r2scan_ev": 0.7, "correction_included_in_hse06_ev": 0.15, "bonds_of_the_added_P": "O at 1.61, O at 1.68, O at 1.69, O at 2.00, O at 2.03 Å", "atoms_with_most_spin": [{"atom": "P105", "spin": 0.45}, {"atom": "O90", "spin": 0.15, "from_the_added_atom_angstrom": 2.0, "bonds": "Ga at 1.87, Ga at 1.87, P at 2.03 Å"}, {"atom": "O67", "spin": 0.11, "from_the_added_atom_angstrom": 2.0, "bonds": "Ga at 1.85, Ga at 1.90, P at 2.00 Å"}], "unpaired_electrons_tried_in_either_method": [1], "starts": {"HSE06": 1, "r²SCAN": 11}, "largest_force_ev_per_angstrom": 0.017, "relaxed_positions_of_atoms_that_moved_over_0.15_angstrom": {"Ga17": [4.09, 10.2, 0.13], "Ga24": [3.23, 2.05, 11.05], "O61": [3.69, 1.4, 1.96], "O73": [1.41, 9.63, 8.57], "O85": [3.28, 0.11, 7.62], "O92": [5.32, 9.01, 0.83], "O97": [2.81, 0.56, 9.99]}}, {"charge": "0", "unpaired_electrons": 0, "carriers": "on or beside the defect", "lowest_of_the_charges_tried_at_fermi_levels": "above 3.04 eV", "formation_energy_in_r2scan_ev": 2.3, "bonds_of_the_added_P": "O at 1.64, O at 1.64, O at 1.69 Å", "unpaired_electrons_tried_in_either_method": [0, 2], "starts": {"HSE06": 1, "r²SCAN": 28}, "largest_force_ev_per_angstrom": 0.043, "relaxed_positions_of_atoms_that_moved_over_0.15_angstrom": {"Ga4": [2.79, 0.12, 2.91], "Ga5": [10.49, 2.01, 9.03], "Ga7": [2.66, 6.77, 9.85], "Ga24": [2.73, 2.24, 10.32], "Ga33": [1.19, 8.85, 1.19], "Ga34": [2.65, 3.98, 8.01], "Ga38": [3.4, 8.92, 7.87], "O47": [7.92, 0.12, 9.45], "O50": [1.88, 2.92, 3.74], "O57": [5.52, 0.9, 0.41], "O60": [6.07, 6.43, 5.71], "O61": [3.75, 1.55, 2.55], "O67": [-0.08, 0.7, 9.69], "O73": [1.48, 9.51, 8.44], "O74": [2.6, 10.11, 1.25], "O75": [4.32, 3.19, 10.02], "O80": [1.35, 7.6, -0.05], "O85": [3.4, -0.13, 7.39], "O86": [4.64, 8.72, 6.6], "O89": [2.02, 5.07, 9.59], "O90": [1.58, 2.74, 8.87], "O97": [2.95, 0.51, 9.73], "P105": [2.08, 0.22, 8.31]}}, {"charge": "−1", "unpaired_electrons": 1, "carriers": "on or beside the defect", "formation_energy_in_r2scan_ev": 6.31, "correction_included_in_hse06_ev": 0.18, "bonds_of_the_added_P": "O at 1.63, O at 1.66 Å", "atoms_with_most_spin": [{"atom": "P105", "spin": 0.64}], "other_minima": [{"uncorrected_energy_over_this_in_hse06_ev": -0.54, "unpaired_electrons": 1, "carriers": "some spread over the cell"}], "unpaired_electrons_tried_in_either_method": [1], "starts": {"HSE06": 2, "r²SCAN": 17}, "largest_force_ev_per_angstrom": 0.008, "relaxed_positions_of_atoms_that_moved_over_0.15_angstrom": {"Ga4": [2.83, 0.09, 2.91], "Ga5": [10.57, 1.99, 9.01], "Ga7": [2.68, 6.81, 9.82], "Ga8": [4.53, 1.27, 6.51], "Ga10": [-0.29, 8.72, 7.56], "Ga16": [7.0, 11.18, 4.64], "Ga24": [2.81, 2.16, 10.33], "Ga30": [8.56, 9.17, 5.43], "Ga33": [1.21, 8.84, 1.19], "Ga34": [2.64, 3.96, 8.0], "O43": [6.53, 8.82, 5.03], "O44": [4.08, 8.99, 9.54], "O47": [7.96, 0.1, 9.42], "O50": [1.9, 2.95, 3.69], "O61": [3.79, 1.54, 2.58], "O67": [-0.06, 0.68, 9.66], "O73": [1.31, 9.6, 7.92], "O74": [2.68, 9.97, 1.35], "O75": [4.39, 3.24, 10.05], "O78": [8.31, 7.62, 6.49], "O80": [1.32, 7.63, -0.09], "O85": [3.39, 0.0, 7.29], "O89": [2.01, 5.11, 9.51], "O90": [1.66, 2.66, 8.85], "O97": [3.29, 0.53, 9.96], "O99": [10.39, 9.1, 5.85], "P105": [1.77, 0.19, 7.23]}}]}